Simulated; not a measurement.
{"formula": "AgZn2AlS4", "space_group": "I-42m", "property": "effective masses", "method": {"name": "r²SCAN without spin–orbit coupling or phonons, as the bare bands' conductivity masses, averaged over each edge's carriers at 300 K", "program": "The DFT code and BoltzTraP2 26.3.1", "known_error": "In our tests against HSE06 with spin–orbit coupling, r²SCAN's mean masses were 8% off for the electrons of 12 semiconductors and 13% off for the holes of nine, which were mostly too light."}, "notes": ["A carrier's mass is the harmonic mean over directions.", "The distance to the next band is the least at one k-point, among the states within 0.1 eV of the edge.", "The remaining notes are on the crystal's structure and ground state.", "r²SCAN puts Cu's and Ag's filled d levels too high, so such a compound's gap is typically 0.6 to 1.1 eV too narrow, and can close."], "structure": {"cell": {"a": 5.538, "c": 10.629}, "sites": [["Ag", "2a", 0, 0, 0], ["Zn", "4d", 0, 0.5, 0.25], ["Al", "2b", 0, 0, 0.5], ["S", "8i", 0.2292, 0.2292, 0.3711]], "relaxed_in": "r²SCAN", "starting_structure": "a calculated one from the Alexandria database"}, "values": {"electron_mass_mₑ": 0.23, "electron_masses_by_direction_mₑ": {"in the ab plane": 0.23, "along c": 0.22}, "electron_density_of_states_mass_mₑ": 0.22, "effective_density_of_conduction_states_at_300_K_per_cm3": 2.6e+18, "conduction_bottom_at": "Γ", "distance_to_the_next_conduction_band_eV": 0.92, "hole_mass_mₑ": 1.6, "hole_masses_by_direction_mₑ": {"in the ab plane": 1.7, "along c": 1.5}, "hole_density_of_states_mass_mₑ": 2.2, "effective_density_of_valence_states_at_300_K_per_cm3": 8.1e+19, "valence_top_at": "Γ", "distance_to_the_next_valence_band_eV": 0.06}, "ground_state": {"method": "r²SCAN", "program": "dft", "energy_above_hull_meV_per_atom": 13, "magnetic_order": "none"}, "run_times": {"this_property": ["r²SCAN single point with band energies, 2 runs (8 atoms, 75 k-points): 13 s (bands at 44 k-points) and 19 s (bands at 46 k-points) on 4 vCPUs (Intel Xeon).", "r²SCAN single point with band energies, 4 runs (8 atoms, 75 k-points): from 11 s to 20 s (both of those: bands at 320 k-points) on 16 vCPUs, summing to 56 s.", "BoltzTraP2, band interpolation and Boltzmann transport (8 atoms, 4 bands, 530 irreducible k-points): 19 s on 4 vCPUs (AMD EPYC).", "Together these used 18 vCPU-minutes."]}}